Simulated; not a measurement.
{"formula": "CaPt6CuB2", "space_group": "P6/mmm", "property": "relaxed structure and formation energy", "method": {"name": "r²SCAN", "program": "our DFT code", "known_error": "On alloys and other crystals with few anions or none in our tests, it missed measured formation enthalpies by 0.05 eV per atom and volumes by 1.5% on average. Its competing phases and elements may have used any of our builds. Put on one zero, their energies agreed within 0.13 meV per atom in nine of ten, but about one magnetic run in fifty ended in another state."}, "notes": ["A learned potential took the relaxation's first steps, and DFT finished it. No distortion of lower symmetry was looked for, except any that an order of spins or orbitals brings, so the crystal may be unstable against one.", "The values with spin–orbit coupling rest on a further run, with no atom moved. All the others leave it out. In our tests on six compounds, our DFT code and VASP differed by 0.01 eV per atom on average in the coupling's effect on the formation energy.", "The hull is built from a list of measured and predicted phases of these elements, in the same method. Most of those were relaxed by a learned potential and then loosely by DFT, which in a few left the potential's cell as it was.", "In our tests the cohesive energies of 22 transition metals missed by 0.4 eV per atom on average, and a compound carries its elements' errors in proportion.", "The states at the Fermi level are averaged over about 0.1 eV.", "Our list of phases has no other structure of this formula, so none was compared."], "caution": "Some of these results are doubtful; see the notes after them.", "values": {"formation_energy_eV_per_atom": -0.534, "energy_above_hull_meV_per_atom": 48, "cohesive_energy_eV_per_atom": 5.78, "band_gap_eV": 0.0, "states_at_fermi_level_per_eV_per_atom": 0.3, "unenhanced_sommerfeld_coefficient_mJ_per_K2_per_mol_of_atoms": 0.7, "density_g_per_cm3": 14.74, "volume_Å3_per_atom": 14.6, "magnetic_order": "none", "formation_energy_with_spin_orbit_eV_per_atom": -0.505, "band_gap_with_spin_orbit_eV": 0.0, "states_at_fermi_level_with_spin_orbit_per_eV_per_atom": 0.31, "dimensions_of_bonding": 3, "is_polar": false, "nearest_neighbours_Å": {"Pt–B": 2.15, "Ca–Cu": 2.79}, "neighbours": {"Ca": "2 Cu at 2.79 Å (180° apart), 12 Pt at 3.11 Å and 6 B at 3.18 Å", "Pt": "2 B at 2.15 Å (95° apart), 6 Pt (1 at 2.66, 4 at 2.75 and 1 at 2.91 Å), 2 Cu at 3.05 Å and 2 Ca at 3.11 Å", "Cu": "2 Ca at 2.79 Å and 12 Pt at 3.05 Å", "B": "6 Pt at 2.15 Å and 3 Ca at 3.18 Å"}, "lowest_mixture_of_other_formulas": [{"formula": "CaPt6B2", "space_group": "P6/mmm", "share_of_atoms": 0.7, "formation_energy_eV_per_atom": -0.641, "structure_is_by_analogy": true}, {"formula": "Ca2Pt9B4", "space_group": "P-6m2", "share_of_atoms": 0.167, "formation_energy_eV_per_atom": -0.67, "structure_is_from": "our own calculations"}, {"formula": "PtCu3", "space_group": "Pm-3m", "share_of_atoms": 0.133, "formation_energy_eV_per_atom": -0.158, "structure_is_from": "the Materials Project"}], "energy_above_that_mixture_meV_per_atom": 48}, "structure": {"cell": {"a": 5.501, "c": 5.571}, "sites": [["Ca", "1a", 0, 0, 0], ["Pt", "6i", 0.5, 0, 0.2615], ["Cu", "1b", 0, 0, 0.5], ["B", "2c", "1/3", "2/3", 0]], "relaxed_in": "r²SCAN", "before_relaxation": {"source": "a calculated one, made by putting other elements into a structure from the Materials Project or the Crystallography Open Database and relaxing it with the learned potential PET-OMat", "space_group": "P6/mmm", "cell": {"a": 5.54, "c": 5.604}, "sites": [["Ca", "1a", 0, 0, 0], ["Pt", "6i", 0.5, 0, 0.2608], ["Cu", "1b", 0, 0, 0.5], ["B", "2c", "1/3", "2/3", 0]]}}, "notes_on_the_results": {"notes": ["In a separate calculation of its elastic constants at 0 K, a strain lowered the structure's energy, so it came out mechanically unstable. These values are for it undistorted.", "The formation energy is relative to fcc Ca, fcc Pt, fcc Cu and α-rhombohedral B.", "No lower state came from starting with parallel spins."]}, "run_times": {"relaxation_and_ground_state": ["The learned potential PET-MAD, first guess at the structure, which DFT may not use (10 atoms): 16 s on 4 vCPUs (AMD EPYC).", "Our DFT code, r²SCAN single point, 5 runs (10 atoms): from 6 s (7×7×7 k-mesh, light settings) to 11 s (7×7×7 k-mesh, spin-polarised, light settings) on 4 vCPUs (AMD EPYC), summing to 44 s.", "Our DFT code, r²SCAN relaxation (10 atoms, 7×7×7 k-mesh, 5 steps): 12 s on 4 vCPUs (AMD EPYC).", "Our DFT code, r²SCAN relaxation (10 atoms, 9×9×9 k-mesh, 4 steps): 12 s on 16 vCPUs (Intel Xeon).", "Our DFT code, r²SCAN single point with band energies (10 atoms, 7×7×7 k-mesh, bands at 133 k-points): 9 s on 16 vCPUs (AMD EPYC).", "Our DFT code, r²SCAN single point with density of states (10 atoms, 162 k-points, 1,296-point k-mesh for the density of states): 15 s on 4 vCPUs (AMD EPYC).", "Our DFT code, r²SCAN+SOC single point with density of states (10 atoms, 162 k-points, 1,296-point k-mesh for the density of states): 22 s on 16 vCPUs (AMD EPYC).", "Together these used 17 vCPU-minutes."]}}